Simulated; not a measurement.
{"formula": "SrHfCl6", "space_group": "R-3", "property": "refractive index and optical absorption", "method": {"name": "r²SCAN+rVV10 by independent particles, moved to HSE06's gap, without excitons, local fields, phonons or spin–orbit coupling", "program": "dft", "known_error": "In our tests on 54 crystals with direct gaps over 1.2 eV, it missed the refractive index measured below the gap by 3% on average, while Abbe numbers were about a quarter too high, and absorption near the edge was often only half the measured."}, "notes": ["The onsets rest on HSE06's gap, which is too narrow in such halides, and leave out excitons, which lower a real edge and so take back part of that error. In our tests on five, that gap lay from 1.5 eV under the measured edge of absorption to 0.3 above it.", "Coordinates of k are in the reciprocal axes of the conventional cell.", "The remaining notes are on the crystal's structure and ground state.", "The gap of a halide in r²SCAN+rVV10 is typically 25 to 35% too narrow, by our tests."], "caution": "Some of these results are doubtful; see the notes after them.", "values": {"refractive_index_at_long_wavelengths": 1.8, "electronic_permittivity": 3.24, "refractive_index_at_589_nm": 1.83, "birefringence_at_long_wavelengths": 0.002, "birefringence_at_589_nm": 0.001, "abbe_number": 32, "onset_of_direct_absorption_at_1_per_μm_eV": 5.61, "onset_above_band_gap_eV": 0.11, "onset_of_direct_absorption_at_10_per_μm_eV": 5.65, "direct_absorption_at_589_nm_per_μm": 0, "efficiency_of_an_ideal_solar_cell_0.5_μm_thick_by_direct_absorption_percent": 0.0}, "structure": {"cell": {"a": 6.49, "c": 18.228}, "sites": [["Sr", "3a", 0, 0, 0], ["Hf", "3b", 0, 0, 0.5], ["Cl", "18f", 0.0313, 0.3242, 0.423]], "relaxed_in": "r²SCAN+rVV10", "starting_structure": "a calculated one, made by putting other elements into a structure from the Materials Project or the Crystallography Open Database and relaxing it with the learned potential PET-OMat"}, "ground_state": {"method": "r²SCAN+rVV10", "program": "dft", "energy_above_hull_meV_per_atom": 12, "magnetic_order": "none"}, "notes_on_the_results": {"notes": ["Every transition is moved up by 0.95 eV, which makes the least direct gap 5.61 eV, as in HSE06. The band gap in HSE06 is 5.50 eV, and without phonons nothing is absorbed between the two.", "The transition across r²SCAN+rVV10's least direct gap, at a point near k = (0.43, −0.19, 0.53), is weak: its Kane energy 2|p|²/m is 0.11 eV, as a mean over polarisations (0.13 across c and 0.06 along c). The first transition at that point whose mean Kane energy is 1 eV or more lies 0.22 eV higher. But absorption is strong just above that gap, so the transition across the least direct gap doesn't describe the edge.", "Up to 13 eV, the mean ε₂, smoothed by 0.1 eV, has peaks of 4.9 at 6.3 eV and 4.7 at 9.6 eV.", "Spin–orbit coupling, which is left out, narrows the least direct gap by 0.09 eV, and may move the onsets by as much.", "The remaining notes are on the crystal's structure and ground state.", "Another structure of this formula, one built by analogy with a form of SrPtCl₆, in space group C2/c, lies 12 meV per atom below the crystal."]}, "run_times": {"this_property": ["HSE06 single point with band energies (8 atoms, 25 k-points, bands at 6 k-points): 14 s on 16 vCPUs (Intel Xeon).", "r²SCAN+rVV10 single point with independent-particle optics (8 atoms, 98 k-points, 89 bands, k·p interpolation between the k-points): 64 s on 4 vCPUs (Intel Xeon).", "r²SCAN+rVV10 single point with independent-particle optics (8 atoms, 98 k-points, 1 k-point for the optics, 33 empty bands): 49 s on 4 vCPUs (Intel Xeon).", "Together these used 11 vCPU-minutes."]}}